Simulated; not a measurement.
{"fragment": "SiH2I2", "formula": "SiH2I2", "covered_by": "CH2CHCH2*, 4 in the cell, or 2.5 a nm²", "face": "IrSi(011)", "about": "Part of a network of reactions for the thermal atomic layer deposition of IrSi on itself. The slab was cut from the crystal at rev-vdW-DF2's lattice (a = 5.556, b = 3.295, c = 6.265 Å), and is 7.4 Å thick, with its lowest 50% of atoms held and Si outermost. In rev-vdW-DF2 it had the lowest surface energy, by only 1 to 3%, of 38 endings of 9 low-index faces that aren't polar, each in its smallest cell, at chemical potentials midway between those of the film's equilibria with its two neighbouring solids. In rev-vdW-DF2's tests of this slab with Cl, CO and an adatom, a finer k-mesh than the energies' moved an energy of adsorption by up to 0.03 eV (1.6%), and more held layers by 0.07 eV (4.1%), where the percentages are of those energies' mean size.", "method": "Plane-wave PAW DFT in our DFT code. rev-vdW-DF2 made the structures and vibrations, from starts that learned potentials proposed, and r²SCAN+rVV10, optB88-vdW and RPBE are single points on those structures. optB88-vdW is close kin to rev-vdW-DF2, so their agreement shows little. RPBE has no dispersion, so it binds large fragments too weakly, to the slab and to each other. A star marks what is adsorbed. Energies are electronic, with no zero-point energy unless they say so. PET-MAD ran with D3 dispersion. The slab is Ir48Si48, with its lowest 48 atoms held, in a cell of 1.57 nm² by 27.5 Å, with a dipole correction. Its k-mesh is 2×2 shifted for structures and 2×2 shifted for energies, which are extrapolated from a Gaussian smearing of 0.2 eV. Each energy had a search for lower electronic states. rev-vdW-DF2's also tested for a magnet, and the other methods have spin only where it found one. In a bond or a structure the slab's atoms are marked (s) and the layer's (l), and z is from the slab's highest atom under the layer alone. Atoms count as bonded within 1.22 times the sum of their covalent radii plus 0.1 Å, and hollows of different stacking aren't told apart. Wavenumbers are with the slab held still, so by the reduced mass the stretch of a bond to one of its atoms is too low, by up to about half where that atom is much the lighter. The layer is held still too, so the stretch of a heavy atom's bond to one of its light atoms can be several times too low. The layer's copies are spectators, and whatever the equation names is added to them. Every structure has that same count, which stay whole on the slab but are arranged anew, and its energy is taken against the layer alone, as its own search arranged it, which needn't be the lowest way. What is added can squeeze the spectators into the rest of a small cell, which can cost more than on a wide face at this coverage. Only a metal atom that is added, bare or in a complex, may bond to spectators, and not if one of its ligands is their like. Any other bond to one counts as another species, and so as another step. Whether such a layer would form, or last at a process's temperature, isn't tested here.", "the_layer_alone_in_rev-vdW-DF2": {"copies_by_their_bonds": {"C to 1 Ir; C to 1 Si (×2)": 4}}, "known_errors": ["Against 9 binding energies of H, O and small molecules on Ru, Rh and Ir, derived from measurements, the mean absolute error was 0.33 eV (29% of the mean size) in rev-vdW-DF2, 0.49 (43%) in r²SCAN+rVV10, 0.33 (29%) in optB88-vdW and 0.29 (25%) in RPBE. In rev-vdW-DF2, all of them were too strong. RPBE's error is mostly that of NH₃ and two alkanes, which it binds too weakly or not at all. In rev-vdW-DF2, 7 differences between them of over 0.2 eV (0.61 on average) were 25% off, and 100% had the right sign. So rev-vdW-DF2 missed our pass mark (0.2 eV and 25%, with differences under 50% off and 85% right in sign). Trends between faces are barely tested. No measured case had a halogen, a precursor or a large ligand, or was on Mo or a compound.", "That check is of clean faces. Among spectators only two values were checked, water's binding among O on Ru and CO's barrier to burning among O on Rh (with 0.44 of a layer, against the measured 0.5), and the mean absolute error was 0.18 eV (20% of the mean size) in rev-vdW-DF2, 0.33 (37%) in r²SCAN+rVV10, 0.18 (21%) in optB88-vdW and 0.27 (30%) in RPBE. These are too few for a pass.", "A lower arrangement may exist. A fragment that is no step's reactant has seldom had such a start.", "Of 161 random states and tops on covered faces, a search twice as long from another seed found one lower by over 0.1 eV for 29 (18%), by 1.12 eV at most, and only a higher one for 25. It found one for 1 of the 2 that had none.", "In 14 random cases with no spin in the narrower cells, VASP's r²SCAN+rVV10 gave the saddles' heights over their two ends within 0.008 eV of this program's on average (1.0% of their mean size), and 0.04 eV at worst."], "search": "The learned potential PET-MAD relaxed 56 starts, and then 32 changes to the lowest. The starts brought the free molecule down onto the layer or into a hole in it, or took its poses from the clean face, so a lower form may lie behind a barrier. Some were set aside, as it broke up (6 starts). Another learned potential relaxed the lowest again. DFT relaxed 4 of the proposed structures.", "reaction": "SiH2I2(g) → SiH2I2*", "its_energy_eV": {"covered": {"rev-vdW-DF2": -0.46, "r²SCAN+rVV10": -0.49, "optB88-vdW": -0.6, "RPBE": 0.28, "range": "0.88 eV, 192% of their mean size (0.14 eV without RPBE)", "signs": "differ, but only by RPBE's"}, "clean": {"rev-vdW-DF2": -0.75, "r²SCAN+rVV10": -0.85, "optB88-vdW": -0.8, "RPBE": 0.25}}, "rise_from_the_clean_face_eV": {"rev-vdW-DF2": 0.29, "r²SCAN+rVV10": 0.36, "optB88-vdW": 0.19, "RPBE": 0.03, "range": "0.33 eV, 152% of their mean size (0.17 eV without RPBE)", "signs": "too near zero to tell"}, "in_rev-vdW-DF2": {"bonded": "it lies clear of the slab", "bonded_on_the_clean_face": "I to 1 Si", "bonds_to_the_slab_Å": "none, and the nearest contact is 3.31 Å", "own_bonds_Å": {"I1–Si2": 2.46, "Si2–H3": 1.49, "Si2–H4": 1.49, "Si2–I5": 2.46}, "bader_charge_e": 0.01, "bader_charges_e": {"I1": -0.51, "Si2": 2.26, "H3": -0.61, "H4": -0.62, "I5": -0.51}, "work_function_eV": {"the_layer_alone": 4.29, "with_it": 4.45}, "wavenumbers_cm-1": "14 24 25 26 30 72 82 308 372 501 654 767 897 2114 2185", "to_the_nearest_spectators_Å": ["Si2–H(l) 2.90", "I5–H(l) 3.29", "I1–H(l) 3.31"], "structure_Å": "I1 0.00 0.00 4.74; Si2 -1.70 -1.46 3.71; H3 -1.42 -1.57 2.25; H4 -3.03 -0.86 4.00; I5 -1.65 -3.71 4.69; H(l) -2.17 1.15 2.54; H(l) 0.22 -4.73 2.19; H(l) 0.97 -1.49 1.94"}, "notes": ["SiH2I2* is bound differently on the clean face (I to 1 Si), so the two faces' values are of unlike states."], "doubts": ["Some of these results are doubtful; see the notes after them."], "notes_on_the_results": {"doubts": ["On PET-MAD 6 of 56 starts of SiH2I2* broke up, so it may split where it reaches the slab, as most of those starts put it in a ready hole in the layer. Its state is only the lowest that stayed whole.", "In rev-vdW-DF2 1 of 5 starts of SiH2I2* on the clean face didn't stay as they were. The lowest of those became SiHI2* + H*, 1.28 eV below the given state, which may be short-lived.", "On PET-MAD 29 of 112 starts of SiH2I2* on the clean face broke up, so it may split as it lands. Its state is only the lowest that stayed whole."]}, "run_times": ["a search for a fragment's layers with the learned potential PET-MAD (208 atoms): 10,047 s on 16 vCPUs (AMD EPYC).", "anneals by molecular dynamics, and relaxations with a learned potential, and not DFT (128 atoms): 137 s on one shared H100.", "relaxations with a learned potential, and not DFT, 2 runs (128 to 133 atoms): 2 s each on one shared H100.", "rev-vdW-DF2 relaxation of a slab in our DFT code, 8 runs (128 to 133 atoms): 119 to 652 s each on 16 vCPUs (AMD EPYC, Intel Xeon).", "rev-vdW-DF2 single point on a slab in our DFT code, with a search for lower electronic states, 4 runs (128 to 133 atoms): 56 to 772 s each on 16 vCPUs (AMD EPYC, Intel Xeon).", "a search for a fragment's poses with the learned potential PET-MAD (101 atoms): 644 s on 16 vCPUs (AMD EPYC).", "a search for a fragment's poses among spectators with the learned potential PET-MAD (133 atoms): 519 s on 16 vCPUs (Intel Xeon).", "r²SCAN+rVV10 single point on a slab in our DFT code, with a search for lower electronic states, 2 runs (128 to 133 atoms): 270 to 573 s each on 16 vCPUs (Intel Xeon).", "optB88-vdW single point on a slab in our DFT code, with a search for lower electronic states, 2 runs (128 to 133 atoms): 45 to 49 s each on 16 vCPUs (AMD EPYC).", "RPBE single point on a slab in our DFT code, with a search for lower electronic states, 2 runs (128 to 133 atoms): 37 to 44 s each on 16 vCPUs (AMD EPYC, Intel Xeon).", "rev-vdW-DF2 force constants of an adsorbate by finite differences in our DFT code (133 atoms): 908 s on 16 vCPUs (Intel Xeon)."]}